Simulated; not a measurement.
{"formula": "Na3Tm2ScS6", "space_group": "C2/m", "property": "Bader charges", "method": {"name": "r²SCAN, with Bader's analysis of the density", "program": "our DFT code", "known_error": "In our tests on ten compounds of lanthanides with 4f in the core, our DFT code's charge on the lanthanide was 0.03 to 0.08 e higher than VASP's, and no other element's differed by more."}, "notes": ["A Bader charge is not an oxidation state: in a salt it's usually smaller, and in an alloy it also counts how the atoms share the space.", "Our own script averages the atoms' charges, and gives any maximum of the density on a bond between two like atoms of a non-metal or metalloid to those atoms.", "The remaining notes are on the crystal's structure and ground state.", "Tm is calculated as trivalent, with its 4f electrons held in the core, so their moment and levels are left out. Its PAW file is pslibrary's, regenerated with an added f projector that was set by agreement with VASP.", "Tm's empty 4f level may really lie below the conduction band, and narrow the gap.", "The gap in r²SCAN is usually too narrow, unless a real 4f level lies inside it."], "values": {"mean_charges_e": {"Na": 0.86, "Tm": 1.98, "Sc": 1.9, "S": -1.41}, "mean_basin_volumes_Å3": {"Na": 9.2, "Tm": 14.2, "Sc": 10.3, "S": 31.6}}, "structure": {"cell": {"a": 6.691, "b": 11.59, "c": 6.958, "beta": 108.71}, "sites": [["Na", "2a", 0, 0, 0], ["Na", "4g", 0, 0.3328, 0], ["Tm", "4h", 0, 0.1666, 0.5], ["Sc", "2d", 0, 0.5, 0.5], ["S", "4i", 0.2496, 0, 0.7221], ["S", "8j", 0.2366, 0.3376, 0.7229]], "relaxed_in": "r²SCAN", "starting_structure": "a calculated one from the Alexandria database"}, "ground_state": {"method": "r²SCAN", "program": "our DFT code", "energy_above_hull_meV_per_atom": 4, "magnetic_order_without_4f_moments": "none"}, "run_times": {"this_property": ["Our DFT code, r²SCAN single point with Bader charges (12 atoms, 160 k-points): 34 s on 4 vCPUs (Intel Xeon)."]}}